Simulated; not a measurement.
{"material": "amorphous Y₀.₇Hf₀.₃O₁.₄₁N₀.₁₆ on 4H-SiC", "family": "amorphous insulators on GaN and silicon carbide", "design": {"channel": "4H-SiC", "host": "Y", "guest": "Hf", "share": 0.3, "nitrogen": 0.1}, "what": "one periodic stack of amorphous Y₀.₇Hf₀.₃O₁.₄₁N₀.₁₆ and 4H-SiC(0001), with two interfaces", "formula": "Hf11Y25C120H24N7O61Si120", "method": "Quenched from the melt with the learned potential PET-MAD, and partly relaxed in r²SCAN with the channel's inner planes held. The barriers use this stack's line-up, HSE06 edges for the channel, and dielectric-dependent PBE0 edges for the vibrating glass. The channel is two mirrored halves, whose backs are capped with hydrogen and face each other across a gap.", "check_against_measurements": {"summary": "Barriers for holes were compared with 18 photoemission values from three groups, mostly of simple oxides on GaN. A change of insulator within one group's values was 0.63 eV off, against 1.03 eV for predicting no change, but among the metal oxides alone it was hardly better than predicting no change. Barriers for electrons failed the same check (1.6 eV off, no better than no change), and oxynitrides, the interface's own dipole and the other properties are unchecked.", "properties": {"barrier for holes": {"bar": "missed, with an error in a change of 0.63 eV, where 0.5 was allowed and predicting no change gives 1.03", "least_change_taken_as_resolved": "0.65 eV"}}, "failed": {"barrier for electrons": "an error in a change of 1.63 eV, against a bar of 0.50 and 1.60 for predicting no change"}}, "known_limit": "Against 12 measured cases on GaN and SiC, ten of this method's conduction edges were within about 0.8 eV, as often high as low. MgO's was about 3 eV too low, and that of an oxide of Al and Ti 1.5 eV too high. So a change in the barrier for electrons between insulators was no better than predicting none.", "caveats": ["By our own rule, a cell is partly crystallised if its cations' strongest Bragg peak is over half a perfect crystal's. Glassy ones have 0.15 to 0.4 of it, and some lie between.", "The hybrid's gaps of these glasses can miss those of real films by about 2 eV either way. Silica's is 9.9 eV against a measured 8.9 (Afanas'ev and Stesmans, 2000), and MgO's barriers on GaN are 2.3 eV for holes and 0.1 for electrons, against a measured 1.2 and 2.8 (Supardan and colleagues, 2019)."], "quench_ps": 13.8, "partly_crystallised": false, "strongest_bragg_peak_of_the_cations": 0.385, "barriers_ev": {"electrons": 0.237, "holes": 1.651}, "r2scan_gap_at_one_k_point_ev": 1.766, "largest_force_left_ev_angstrom": 0.046, "structure_from_learned_potential": {"lattice_angstrom": [[9.228, 5.328, 0.0], [-9.228, 5.328, 0.0], [0.0, 0.0, 47.2]], "sites_fractional": [["Si", 0.0043, 0.5015, 0.5809], ["Si", 0.163, 0.8315, 0.5804], ["Si", 0.9974, 0.9957, 0.5823], ["Si", 0.1692, 0.3341, 0.5811], ["Si", 0.3379, 0.6724, 0.5799], ["Si", 0.3333, 0.1621, 0.5821], ["Si", 0.5039, 0.5032, 0.5804], ["Si", 0.6678, 0.8365, 0.5795], ["Si", 0.502, 0.0007, 0.5812], ["Si", 0.6634, 0.3324, 0.5816], ["Si", 0.8318, 0.6635, 0.5788], ["Si", 0.8341, 0.1704, 0.5828], ["C", 0.1684, 0.668, 0.5672], ["C", 0.3323, 0.9974, 0.5676], ["C", 0.1656, 0.1644, 0.569], ["C", 0.335, 0.5017, 0.5678], ["C", 0.5021, 0.8354, 0.5665], ["C", 0.4978, 0.3329, 0.5678], ["C", 0.6673, 0.6683, 0.5665], ["C", 0.8357, 0.0037, 0.5683], ["C", 0.668, 0.1681, 0.568], ["C", 0.8344, 0.4973, 0.5675], ["C", 0.9987, 0.8332, 0.5669], ["C", 0.0023, 0.3338, 0.5679], ["Si", 0.1669, 0.667, 0.5272], ["Si", 0.3332, 0.9997, 0.5276], ["Si", 0.1662, 0.166, 0.5281], ["Si", 0.3334, 0.5, 0.5274], ["Si", 0.5002, 0.8338, 0.527], ["Si", 0.4994, 0.3329, 0.5277], ["Si", 0.6665, 0.6668, 0.5269], ["Si", 0.8341, 0.0013, 0.5278], ["Si", 0.6671, 0.167, 0.5279], ["Si", 0.8335, 0.4989, 0.5274], ["Si", 1.0, 0.8339, 0.5271], ["Si", 0.0, 0.3331, 0.5277], ["C", 0.1667, 0.5, 0.514], ["C", 0.3333, 0.8333, 0.514], ["C", 0.1667, 1.0, 0.514], ["C", 0.3333, 0.3333, 0.514], ["C", 0.5, 0.6667, 0.514], ["C", 0.5, 0.1667, 0.514], ["C", 0.6667, 0.5, 0.514], ["C", 0.8333, 0.8333, 0.514], ["C", 0.6667, 1.0, 0.514], ["C", 0.8333, 0.3333, 0.514], ["C", 0.0, 0.6667, 0.514], ["C", 0.0, 0.1667, 0.514], ["Si", 0.1667, 0.5, 0.4739], ["Si", 0.3333, 0.8333, 0.4739], ["Si", 0.1667, 1.0, 0.4739], ["Si", 0.3333, 0.3333, 0.4739], ["Si", 0.5, 0.6667, 0.4739], ["Si", 0.5, 0.1667, 0.4739], ["Si", 0.6667, 0.5, 0.4739], ["Si", 0.8333, 0.8333, 0.4739], ["Si", 0.6667, 1.0, 0.4739], ["Si", 0.8333, 0.3333, 0.4739], ["Si", 0.0, 0.6667, 0.4739], ["Si", 0.0, 0.1667, 0.4739], ["C", 0.1667, 0.6667, 0.4605], ["C", 0.3333, 0.0, 0.4605], ["C", 0.1667, 0.1667, 0.4605], ["C", 0.3333, 0.5, 0.4605], ["C", 0.5, 0.8333, 0.4605], ["C", 0.5, 0.3333, 0.4605], ["C", 0.6667, 0.6667, 0.4605], ["C", 0.8333, 0.0, 0.4605], ["C", 0.6667, 0.1667, 0.4605], ["C", 0.8333, 0.5, 0.4605], ["C", 0.0, 0.8333, 0.4605], ["C", 0.0, 0.3333, 0.4605], ["Si", 0.1667, 0.6667, 0.4206], ["Si", 0.3333, 0.0, 0.4206], ["Si", 0.1667, 0.1667, 0.4206], ["Si", 0.3333, 0.5, 0.4206], ["Si", 0.5, 0.8333, 0.4206], ["Si", 0.5, 0.3333, 0.4206], ["Si", 0.6667, 0.6667, 0.4206], ["Si", 0.8333, 0.0, 0.4206], ["Si", 0.6667, 0.1667, 0.4206], ["Si", 0.8333, 0.5, 0.4206], ["Si", 0.0, 0.8333, 0.4206], ["Si", 0.0, 0.3333, 0.4206], ["C", 1.0, 0.5, 0.4073], ["C", 0.1667, 0.8333, 0.4073], ["C", 0.0, 0.0, 0.4073], ["C", 0.1667, 0.3333, 0.4073], ["C", 0.3333, 0.6667, 0.4073], ["C", 0.3333, 0.1667, 0.4073], ["C", 0.5, 0.5, 0.4073], ["C", 0.6667, 0.8333, 0.4073], ["C", 0.5, 1.0, 0.4073], ["C", 0.6667, 0.3333, 0.4073], ["C", 0.8333, 0.6667, 0.4073], ["C", 0.8333, 0.1667, 0.4073], ["Si", 1.0, 0.5, 0.3672], ["Si", 0.1667, 0.8333, 0.3672], ["Si", 0.0, 0.0, 0.3672], ["Si", 0.1667, 0.3333, 0.3672], ["Si", 0.3333, 0.6667, 0.3672], ["Si", 0.3333, 0.1667, 0.3672], ["Si", 0.5, 0.5, 0.3672], ["Si", 0.6667, 0.8333, 0.3672], ["Si", 0.5, 1.0, 0.3672], ["Si", 0.6667, 0.3333, 0.3672], ["Si", 0.8333, 0.6667, 0.3672], ["Si", 0.8333, 0.1667, 0.3672], ["C", 0.1667, 0.6667, 0.3539], ["C", 0.3333, 0.0, 0.3539], ["C", 0.1667, 0.1667, 0.3539], ["C", 0.3333, 0.5, 0.3539], ["C", 0.5, 0.8333, 0.3539], ["C", 0.5, 0.3333, 0.3539], ["C", 0.6667, 0.6667, 0.3539], ["C", 0.8333, 0.0, 0.3539], ["C", 0.6667, 0.1667, 0.3539], ["C", 0.8333, 0.5, 0.3539], ["C", 0.0, 0.8333, 0.3539], ["C", 0.0, 0.3333, 0.3539], ["H", 0.1667, 0.6667, 0.3312], ["H", 0.3333, 0.0, 0.3312], ["H", 0.1667, 0.1667, 0.3312], ["H", 0.3333, 0.5, 0.3312], ["H", 0.5, 0.8333, 0.3312], ["H", 0.5, 0.3333, 0.3312], ["H", 0.6667, 0.6667, 0.3312], ["H", 0.8333, 0.0, 0.3312], ["H", 0.6667, 0.1667, 0.3312], ["H", 0.8333, 0.5, 0.3312], ["H", 0.0, 0.8333, 0.3312], ["H", 0.0, 0.3333, 0.3312], ["Si", 0.9954, 0.5, 0.9991], ["Si", 0.1674, 0.8363, 0.9987], ["Si", 0.0007, 0.0042, 0.9996], ["Si", 0.1673, 0.3355, 0.0075], ["Si", 0.3272, 0.6666, 0.9994], ["Si", 0.3373, 0.1785, 0.997], ["Si", 0.503, 0.5094, 0.0], ["Si", 0.6699, 0.8376, 0.0013], ["Si", 0.5007, 0.0043, 0.9995], ["Si", 0.6649, 0.3416, 0.0011], ["Si", 0.8358, 0.6726, 0.9986], ["Si", 0.8325, 0.164, 0.9992], ["C", 0.1625, 0.667, 0.0127], ["C", 0.3338, 0.0059, 0.0118], ["C", 0.1683, 0.169, 0.0132], ["C", 0.3334, 0.5038, 0.0136], ["C", 0.498, 0.8346, 0.0127], ["C", 0.499, 0.34, 0.0136], ["C", 0.6704, 0.6711, 0.0136], ["C", 0.8353, 0.0033, 0.0142], ["C", 0.6679, 0.1714, 0.0125], ["C", 0.8341, 0.5054, 0.0133], ["C", 0.0018, 0.8372, 0.0126], ["C", 0.9986, 0.3345, 0.0127], ["Si", 0.1657, 0.6673, 0.0529], ["Si", 0.3335, 0.0012, 0.0524], ["Si", 0.1673, 0.1662, 0.0538], ["Si", 0.334, 0.5011, 0.0541], ["Si", 0.4994, 0.8339, 0.053], ["Si", 0.4998, 0.3341, 0.0532], ["Si", 0.6681, 0.6672, 0.0534], ["Si", 0.8335, 0.0003, 0.0536], ["Si", 0.6664, 0.1669, 0.053], ["Si", 0.8337, 0.5018, 0.0532], ["Si", 1.0, 0.8334, 0.0528], ["Si", 0.9991, 0.3335, 0.0538], ["C", 0.1667, 0.5, 0.0666], ["C", 0.3333, 0.8333, 0.0666], ["C", 0.1667, 1.0, 0.0666], ["C", 0.3333, 0.3333, 0.0666], ["C", 0.5, 0.6667, 0.0666], ["C", 0.5, 0.1667, 0.0666], ["C", 0.6667, 0.5, 0.0666], ["C", 0.8333, 0.8333, 0.0666], ["C", 0.6667, 1.0, 0.0666], ["C", 0.8333, 0.3333, 0.0666], ["C", 0.0, 0.6667, 0.0666], ["C", 0.0, 0.1667, 0.0666], ["Si", 0.1667, 0.5, 0.1067], ["Si", 0.3333, 0.8333, 0.1067], ["Si", 0.1667, 1.0, 0.1067], ["Si", 0.3333, 0.3333, 0.1067], ["Si", 0.5, 0.6667, 0.1067], ["Si", 0.5, 0.1667, 0.1067], ["Si", 0.6667, 0.5, 0.1067], ["Si", 0.8333, 0.8333, 0.1067], ["Si", 0.6667, 1.0, 0.1067], ["Si", 0.8333, 0.3333, 0.1067], ["Si", 0.0, 0.6667, 0.1067], ["Si", 0.0, 0.1667, 0.1067], ["C", 0.1667, 0.6667, 0.1201], ["C", 0.3333, 0.0, 0.1201], ["C", 0.1667, 0.1667, 0.1201], ["C", 0.3333, 0.5, 0.1201], ["C", 0.5, 0.8333, 0.1201], ["C", 0.5, 0.3333, 0.1201], ["C", 0.6667, 0.6667, 0.1201], ["C", 0.8333, 0.0, 0.1201], ["C", 0.6667, 0.1667, 0.1201], ["C", 0.8333, 0.5, 0.1201], ["C", 0.0, 0.8333, 0.1201], ["C", 0.0, 0.3333, 0.1201], ["Si", 0.1667, 0.6667, 0.16], ["Si", 0.3333, 0.0, 0.16], ["Si", 0.1667, 0.1667, 0.16], ["Si", 0.3333, 0.5, 0.16], ["Si", 0.5, 0.8333, 0.16], ["Si", 0.5, 0.3333, 0.16], ["Si", 0.6667, 0.6667, 0.16], ["Si", 0.8333, 0.0, 0.16], ["Si", 0.6667, 0.1667, 0.16], ["Si", 0.8333, 0.5, 0.16], ["Si", 0.0, 0.8333, 0.16], ["Si", 0.0, 0.3333, 0.16], ["C", 1.0, 0.5, 0.1733], ["C", 0.1667, 0.8333, 0.1733], ["C", 0.0, 0.0, 0.1733], ["C", 0.1667, 0.3333, 0.1733], ["C", 0.3333, 0.6667, 0.1733], ["C", 0.3333, 0.1667, 0.1733], ["C", 0.5, 0.5, 0.1733], ["C", 0.6667, 0.8333, 0.1733], ["C", 0.5, 1.0, 0.1733], ["C", 0.6667, 0.3333, 0.1733], ["C", 0.8333, 0.6667, 0.1733], ["C", 0.8333, 0.1667, 0.1733], ["Si", 1.0, 0.5, 0.2134], ["Si", 0.1667, 0.8333, 0.2134], ["Si", 0.0, 0.0, 0.2134], ["Si", 0.1667, 0.3333, 0.2134], ["Si", 0.3333, 0.6667, 0.2134], ["Si", 0.3333, 0.1667, 0.2134], ["Si", 0.5, 0.5, 0.2134], ["Si", 0.6667, 0.8333, 0.2134], ["Si", 0.5, 1.0, 0.2134], ["Si", 0.6667, 0.3333, 0.2134], ["Si", 0.8333, 0.6667, 0.2134], ["Si", 0.8333, 0.1667, 0.2134], ["C", 0.1667, 0.6667, 0.2267], ["C", 0.3333, 0.0, 0.2267], ["C", 0.1667, 0.1667, 0.2267], ["C", 0.3333, 0.5, 0.2267], ["C", 0.5, 0.8333, 0.2267], ["C", 0.5, 0.3333, 0.2267], ["C", 0.6667, 0.6667, 0.2267], ["C", 0.8333, 0.0, 0.2267], ["C", 0.6667, 0.1667, 0.2267], ["C", 0.8333, 0.5, 0.2267], ["C", 0.0, 0.8333, 0.2267], ["C", 0.0, 0.3333, 0.2267], ["H", 0.1667, 0.6667, 0.2494], ["H", 0.3333, 0.0, 0.2494], ["H", 0.1667, 0.1667, 0.2494], ["H", 0.3333, 0.5, 0.2494], ["H", 0.5, 0.8333, 0.2494], ["H", 0.5, 0.3333, 0.2494], ["H", 0.6667, 0.6667, 0.2494], ["H", 0.8333, 0.0, 0.2494], ["H", 0.6667, 0.1667, 0.2494], ["H", 0.8333, 0.5, 0.2494], ["H", 0.0, 0.8333, 0.2494], ["H", 0.0, 0.3333, 0.2494], ["O", 0.2001, 0.1991, 0.6689], ["O", 0.65, 0.8199, 0.9115], ["Y", 0.7665, 0.2806, 0.9394], ["Y", 0.3661, 0.9174, 0.7516], ["Hf", 0.8334, 0.4448, 0.7571], ["O", 0.6968, 0.4059, 0.8311], ["O", 0.5554, 0.7984, 0.6776], ["Y", 0.1443, 0.047, 0.7018], ["O", 0.3418, 0.6802, 0.615], ["O", 0.2321, 0.8598, 0.8497], ["O", 0.5895, 0.5074, 0.89], ["O", 0.3863, 0.8829, 0.9071], ["O", 0.5932, 0.3908, 0.6779], ["O", 0.2771, 0.6351, 0.8012], ["O", 0.3306, 0.0784, 0.7246], ["O", 0.3336, 0.1532, 0.6164], ["Hf", 0.5847, 0.6941, 0.6438], ["N", 0.3426, 0.1978, 0.9614], ["O", 0.7837, 0.113, 0.8124], ["O", 0.6632, 0.8368, 0.6142], ["Y", 0.0452, 0.8933, 0.8642], ["O", 0.8516, 0.9147, 0.8665], ["N", 0.8023, 0.6182, 0.7669], ["Y", 0.7676, 0.0651, 0.7663], ["O", 0.6882, 0.7805, 0.824], ["O", 0.5157, 0.5717, 0.7907], ["N", 0.9129, 0.9747, 0.7802], ["Y", 0.6368, 0.7251, 0.8726], ["O", 0.2401, 0.6794, 0.6697], ["O", 0.9386, 0.7241, 0.8334], ["Y", 0.1158, 0.7129, 0.8099], ["Y", 0.1898, 0.1205, 0.7921], ["O", 0.768, 0.7412, 0.6639], ["Y", 0.0006, 0.1601, 0.6458], ["Y", 0.163, 0.4818, 0.7626], ["Hf", 0.8651, 0.9901, 0.8242], ["Hf", 0.6562, 0.0083, 0.6893], ["O", 0.4178, 0.2468, 0.799], ["O", 0.9735, 0.482, 0.9647], ["O", 0.2613, 0.3248, 0.7657], ["O", 0.5277, 0.9168, 0.7852], ["O", 0.1591, 0.4175, 0.7158], ["O", 0.8292, 0.6584, 0.6131], ["O", 0.7472, 0.2308, 0.6837], ["Y", 0.4936, 0.8099, 0.9413], ["O", 0.5518, 0.2187, 0.9153], ["O", 0.9137, 0.2802, 0.7497], ["Y", 0.7457, 0.5933, 0.701], ["O", 0.5147, 0.5175, 0.6154], ["O", 0.1701, 0.8309, 0.9637], ["O", 0.0212, 0.5049, 0.6159], ["Y", 0.9965, 0.6503, 0.9346], ["O", 0.679, 0.8442, 0.9671], ["Hf", 0.9653, 0.7867, 0.6421], ["Y", 0.096, 0.6928, 0.7015], ["O", 0.0219, 0.3712, 0.6639], ["N", 0.27, 0.7012, 0.7343], ["N", 0.1577, 0.8895, 0.7781], ["Y", 0.8528, 0.8716, 0.9364], ["O", 0.08, 0.0722, 0.8327], ["Y", 0.818, 0.3859, 0.6464], ["O", 0.9964, 0.5105, 0.7858], ["O", 0.3799, 0.5239, 0.6603], ["O", 0.6131, 0.0175, 0.7291], ["Y", 0.5888, 0.2055, 0.8095], ["O", 0.5019, 0.0019, 0.9641], ["O", 0.1401, 0.8933, 0.671], ["N", 0.8936, 0.4829, 0.7161], ["O", 0.8453, 0.1843, 0.6176], ["O", 0.8463, 0.6843, 0.963], ["Y", 0.6645, 0.3604, 0.877], ["O", 0.8523, 0.4531, 0.9075], ["O", 0.4823, 0.0272, 0.6794], ["O", 0.4734, 0.7779, 0.8498], ["Hf", 0.9497, 0.3154, 0.7062], ["O", 0.5001, 0.9937, 0.615], ["Y", 0.5119, 0.3878, 0.937], ["Hf", 0.4867, 0.738, 0.8063], ["O", 0.5204, 0.5231, 0.7264], ["O", 0.9713, 0.8194, 0.7185], ["Hf", 0.9571, 0.8263, 0.7606], ["Y", 0.3746, 0.6071, 0.7048], ["Y", 0.3356, 0.9016, 0.6454], ["O", 0.3177, 0.6558, 0.9654], ["O", 0.9883, 0.9795, 0.618], ["Hf", 0.4773, 0.409, 0.7638], ["O", 0.6557, 0.3359, 0.6158], ["O", 0.5047, 0.5316, 0.9663], ["O", 0.0027, 0.0119, 0.9657], ["O", 0.888, 0.0947, 0.6914], ["Hf", 0.1965, 0.5219, 0.6413], ["Y", 0.4076, 0.3268, 0.6462], ["Y", 0.3385, 0.0225, 0.9382], ["O", 0.1764, 0.3414, 0.6168], ["Hf", 0.4201, 0.9185, 0.8662], ["O", 0.834, 0.162, 0.9651], ["Y", 0.7333, 0.6039, 0.8113], ["Y", 0.5565, 0.2212, 0.7092], ["N", 0.6138, 0.2978, 0.7581], ["O", 0.0176, 0.8374, 0.9101], ["O", 0.6633, 0.3589, 0.9666], ["O", 0.1425, 0.8211, 0.6155], ["O", 0.5411, 0.1213, 0.8545], ["O", 0.9208, 0.6115, 0.6657]]}, "structure_after_r2scan": {"lattice_angstrom": [[9.228, 5.328, 0.0], [-9.228, 5.328, 0.0], [0.0, 0.0, 47.2]], "sites_fractional": [["Si", 0.0036, 0.4987, 0.5806], ["Si", 0.1626, 0.8292, 0.5802], ["Si", 0.9964, 0.992, 0.582], ["Si", 0.1677, 0.3305, 0.5807], ["Si", 0.3365, 0.6697, 0.5798], ["Si", 0.3321, 0.1602, 0.5814], ["Si", 0.5026, 0.4999, 0.58], ["Si", 0.6663, 0.8334, 0.5798], ["Si", 0.5006, 0.9986, 0.5811], ["Si", 0.6629, 0.3303, 0.5813], ["Si", 0.8309, 0.6611, 0.5786], ["Si", 0.8332, 0.1676, 0.5826], ["C", 0.1676, 0.6657, 0.5672], ["C", 0.3315, 0.9955, 0.5675], ["C", 0.1642, 0.1617, 0.5686], ["C", 0.3339, 0.4993, 0.5679], ["C", 0.5012, 0.8332, 0.5667], ["C", 0.4975, 0.3308, 0.5675], ["C", 0.6664, 0.6662, 0.5665], ["C", 0.8343, 0.0006, 0.5685], ["C", 0.6671, 0.1658, 0.568], ["C", 0.8339, 0.4954, 0.5674], ["C", 0.998, 0.8304, 0.5668], ["C", 0.0012, 0.3314, 0.5678], ["Si", 0.1668, 0.6666, 0.5272], ["Si", 0.333, 0.9992, 0.5276], ["Si", 0.1658, 0.1654, 0.5279], ["Si", 0.3333, 0.4997, 0.5274], ["Si", 0.5001, 0.8335, 0.5271], ["Si", 0.4994, 0.3326, 0.5275], ["Si", 0.6663, 0.6665, 0.5269], ["Si", 0.8338, 0.0006, 0.5279], ["Si", 0.667, 0.1665, 0.5279], ["Si", 0.8335, 0.4985, 0.5274], ["Si", 0.9999, 0.8335, 0.5271], ["Si", 0.9998, 0.3327, 0.5276], ["C", 0.1667, 0.5, 0.514], ["C", 0.3333, 0.8333, 0.514], ["C", 0.1667, 1.0, 0.514], ["C", 0.3333, 0.3333, 0.514], ["C", 0.5, 0.6667, 0.514], ["C", 0.5, 0.1667, 0.514], ["C", 0.6667, 0.5, 0.514], ["C", 0.8333, 0.8333, 0.514], ["C", 0.6667, 1.0, 0.514], ["C", 0.8333, 0.3333, 0.514], ["C", 0.0, 0.6667, 0.514], ["C", 0.0, 0.1667, 0.514], ["Si", 0.1667, 0.5, 0.4739], ["Si", 0.3333, 0.8333, 0.4739], ["Si", 0.1667, 1.0, 0.4739], ["Si", 0.3333, 0.3333, 0.4739], ["Si", 0.5, 0.6667, 0.4739], ["Si", 0.5, 0.1667, 0.4739], ["Si", 0.6667, 0.5, 0.4739], ["Si", 0.8333, 0.8333, 0.4739], ["Si", 0.6667, 1.0, 0.4739], ["Si", 0.8333, 0.3333, 0.4739], ["Si", 0.0, 0.6667, 0.4739], ["Si", 0.0, 0.1667, 0.4739], ["C", 0.1667, 0.6667, 0.4605], ["C", 0.3333, 0.0, 0.4605], ["C", 0.1667, 0.1667, 0.4605], ["C", 0.3333, 0.5, 0.4605], ["C", 0.5, 0.8333, 0.4605], ["C", 0.5, 0.3333, 0.4605], ["C", 0.6667, 0.6667, 0.4605], ["C", 0.8333, 0.0, 0.4605], ["C", 0.6667, 0.1667, 0.4605], ["C", 0.8333, 0.5, 0.4605], ["C", 0.0, 0.8333, 0.4605], ["C", 0.0, 0.3333, 0.4605], ["Si", 0.1667, 0.6667, 0.4206], ["Si", 0.3333, 0.0, 0.4206], ["Si", 0.1667, 0.1667, 0.4206], ["Si", 0.3333, 0.5, 0.4206], ["Si", 0.5, 0.8333, 0.4206], ["Si", 0.5, 0.3333, 0.4206], ["Si", 0.6667, 0.6667, 0.4206], ["Si", 0.8333, 0.0, 0.4206], ["Si", 0.6667, 0.1667, 0.4206], ["Si", 0.8333, 0.5, 0.4206], ["Si", 0.0, 0.8333, 0.4206], ["Si", 0.0, 0.3333, 0.4206], ["C", 1.0, 0.5, 0.4073], ["C", 0.1667, 0.8333, 0.4073], ["C", 0.0, 0.0, 0.4073], ["C", 0.1667, 0.3333, 0.4073], ["C", 0.3333, 0.6667, 0.4073], ["C", 0.3333, 0.1667, 0.4073], ["C", 0.5, 0.5, 0.4073], ["C", 0.6667, 0.8333, 0.4073], ["C", 0.5, 1.0, 0.4073], ["C", 0.6667, 0.3333, 0.4073], ["C", 0.8333, 0.6667, 0.4073], ["C", 0.8333, 0.1667, 0.4073], ["Si", 1.0, 0.5, 0.3672], ["Si", 0.1667, 0.8333, 0.3672], ["Si", 0.0, 0.0, 0.3672], ["Si", 0.1667, 0.3333, 0.3672], ["Si", 0.3333, 0.6667, 0.3672], ["Si", 0.3333, 0.1667, 0.3672], ["Si", 0.5, 0.5, 0.3672], ["Si", 0.6667, 0.8333, 0.3672], ["Si", 0.5, 1.0, 0.3672], ["Si", 0.6667, 0.3333, 0.3672], ["Si", 0.8333, 0.6667, 0.3672], ["Si", 0.8333, 0.1667, 0.3672], ["C", 0.1667, 0.6667, 0.3539], ["C", 0.3333, 0.0, 0.3539], ["C", 0.1667, 0.1667, 0.3539], ["C", 0.3333, 0.5, 0.3539], ["C", 0.5, 0.8333, 0.3539], ["C", 0.5, 0.3333, 0.3539], ["C", 0.6667, 0.6667, 0.3539], ["C", 0.8333, 0.0, 0.3539], ["C", 0.6667, 0.1667, 0.3539], ["C", 0.8333, 0.5, 0.3539], ["C", 0.0, 0.8333, 0.3539], ["C", 0.0, 0.3333, 0.3539], ["H", 0.1667, 0.6667, 0.3312], ["H", 0.3333, 0.0, 0.3312], ["H", 0.1667, 0.1667, 0.3312], ["H", 0.3333, 0.5, 0.3312], ["H", 0.5, 0.8333, 0.3312], ["H", 0.5, 0.3333, 0.3312], ["H", 0.6667, 0.6667, 0.3312], ["H", 0.8333, 0.0, 0.3312], ["H", 0.6667, 0.1667, 0.3312], ["H", 0.8333, 0.5, 0.3312], ["H", 0.0, 0.8333, 0.3312], ["H", 0.0, 0.3333, 0.3312], ["Si", 0.9952, 0.4974, 0.9994], ["Si", 0.1665, 0.8335, 0.9989], ["Si", 1.0, 0.0021, 0.9994], ["Si", 0.1668, 0.3339, 0.0071], ["Si", 0.3263, 0.664, 0.9993], ["Si", 0.3361, 0.1754, 0.9968], ["Si", 0.5021, 0.5071, 0.9998], ["Si", 0.6699, 0.8357, 0.0012], ["Si", 0.5004, 0.0018, 0.9993], ["Si", 0.6646, 0.3396, 0.0011], ["Si", 0.8352, 0.6699, 0.9987], ["Si", 0.833, 0.1622, 0.9993], ["C", 0.1624, 0.6652, 0.0128], ["C", 0.3334, 0.0033, 0.0117], ["C", 0.1675, 0.1675, 0.013], ["C", 0.3329, 0.502, 0.0136], ["C", 0.4981, 0.8328, 0.0126], ["C", 0.4985, 0.3378, 0.0134], ["C", 0.6696, 0.6692, 0.0135], ["C", 0.8348, 0.0013, 0.0142], ["C", 0.6673, 0.1695, 0.0123], ["C", 0.8336, 0.5032, 0.0133], ["C", 0.0013, 0.8354, 0.0126], ["C", 0.9985, 0.3327, 0.013], ["Si", 0.1656, 0.6667, 0.0529], ["Si", 0.3335, 0.0009, 0.0523], ["Si", 0.1671, 0.166, 0.0537], ["Si", 0.3338, 0.5007, 0.0541], ["Si", 0.4992, 0.8334, 0.0529], ["Si", 0.4996, 0.3338, 0.0531], ["Si", 0.668, 0.6667, 0.0532], ["Si", 0.8334, 0.9999, 0.0535], ["Si", 0.6663, 0.1665, 0.0528], ["Si", 0.8336, 0.5016, 0.0532], ["Si", 0.9997, 0.8331, 0.0527], ["Si", 0.9992, 0.3331, 0.0539], ["C", 0.1667, 0.5, 0.0666], ["C", 0.3333, 0.8333, 0.0666], ["C", 0.1667, 1.0, 0.0666], ["C", 0.3333, 0.3333, 0.0666], ["C", 0.5, 0.6667, 0.0666], ["C", 0.5, 0.1667, 0.0666], ["C", 0.6667, 0.5, 0.0666], ["C", 0.8333, 0.8333, 0.0666], ["C", 0.6667, 1.0, 0.0666], ["C", 0.8333, 0.3333, 0.0666], ["C", 0.0, 0.6667, 0.0666], ["C", 0.0, 0.1667, 0.0666], ["Si", 0.1667, 0.5, 0.1067], ["Si", 0.3333, 0.8333, 0.1067], ["Si", 0.1667, 1.0, 0.1067], ["Si", 0.3333, 0.3333, 0.1067], ["Si", 0.5, 0.6667, 0.1067], ["Si", 0.5, 0.1667, 0.1067], ["Si", 0.6667, 0.5, 0.1067], ["Si", 0.8333, 0.8333, 0.1067], ["Si", 0.6667, 1.0, 0.1067], ["Si", 0.8333, 0.3333, 0.1067], ["Si", 0.0, 0.6667, 0.1067], ["Si", 0.0, 0.1667, 0.1067], ["C", 0.1667, 0.6667, 0.1201], ["C", 0.3333, 0.0, 0.1201], ["C", 0.1667, 0.1667, 0.1201], ["C", 0.3333, 0.5, 0.1201], ["C", 0.5, 0.8333, 0.1201], ["C", 0.5, 0.3333, 0.1201], ["C", 0.6667, 0.6667, 0.1201], ["C", 0.8333, 0.0, 0.1201], ["C", 0.6667, 0.1667, 0.1201], ["C", 0.8333, 0.5, 0.1201], ["C", 0.0, 0.8333, 0.1201], ["C", 0.0, 0.3333, 0.1201], ["Si", 0.1667, 0.6667, 0.16], ["Si", 0.3333, 0.0, 0.16], ["Si", 0.1667, 0.1667, 0.16], ["Si", 0.3333, 0.5, 0.16], ["Si", 0.5, 0.8333, 0.16], ["Si", 0.5, 0.3333, 0.16], ["Si", 0.6667, 0.6667, 0.16], ["Si", 0.8333, 0.0, 0.16], ["Si", 0.6667, 0.1667, 0.16], ["Si", 0.8333, 0.5, 0.16], ["Si", 0.0, 0.8333, 0.16], ["Si", 0.0, 0.3333, 0.16], ["C", 1.0, 0.5, 0.1733], ["C", 0.1667, 0.8333, 0.1733], ["C", 0.0, 0.0, 0.1733], ["C", 0.1667, 0.3333, 0.1733], ["C", 0.3333, 0.6667, 0.1733], ["C", 0.3333, 0.1667, 0.1733], ["C", 0.5, 0.5, 0.1733], ["C", 0.6667, 0.8333, 0.1733], ["C", 0.5, 1.0, 0.1733], ["C", 0.6667, 0.3333, 0.1733], ["C", 0.8333, 0.6667, 0.1733], ["C", 0.8333, 0.1667, 0.1733], ["Si", 1.0, 0.5, 0.2134], ["Si", 0.1667, 0.8333, 0.2134], ["Si", 0.0, 0.0, 0.2134], ["Si", 0.1667, 0.3333, 0.2134], ["Si", 0.3333, 0.6667, 0.2134], ["Si", 0.3333, 0.1667, 0.2134], ["Si", 0.5, 0.5, 0.2134], ["Si", 0.6667, 0.8333, 0.2134], ["Si", 0.5, 1.0, 0.2134], ["Si", 0.6667, 0.3333, 0.2134], ["Si", 0.8333, 0.6667, 0.2134], ["Si", 0.8333, 0.1667, 0.2134], ["C", 0.1667, 0.6667, 0.2267], ["C", 0.3333, 0.0, 0.2267], ["C", 0.1667, 0.1667, 0.2267], ["C", 0.3333, 0.5, 0.2267], ["C", 0.5, 0.8333, 0.2267], ["C", 0.5, 0.3333, 0.2267], ["C", 0.6667, 0.6667, 0.2267], ["C", 0.8333, 0.0, 0.2267], ["C", 0.6667, 0.1667, 0.2267], ["C", 0.8333, 0.5, 0.2267], ["C", 0.0, 0.8333, 0.2267], ["C", 0.0, 0.3333, 0.2267], ["H", 0.1667, 0.6667, 0.2494], ["H", 0.3333, 0.0, 0.2494], ["H", 0.1667, 0.1667, 0.2494], ["H", 0.3333, 0.5, 0.2494], ["H", 0.5, 0.8333, 0.2494], ["H", 0.5, 0.3333, 0.2494], ["H", 0.6667, 0.6667, 0.2494], ["H", 0.8333, 0.0, 0.2494], ["H", 0.6667, 0.1667, 0.2494], ["H", 0.8333, 0.5, 0.2494], ["H", 0.0, 0.8333, 0.2494], ["H", 0.0, 0.3333, 0.2494], ["O", 0.1997, 0.1858, 0.6687], ["O", 0.6481, 0.8091, 0.9113], ["Y", 0.7659, 0.2749, 0.94], ["Y", 0.3647, 0.898, 0.7522], ["Hf", 0.8349, 0.4282, 0.7573], ["O", 0.6978, 0.3863, 0.8317], ["O", 0.5531, 0.7857, 0.6772], ["Y", 0.1419, 0.0336, 0.7015], ["O", 0.3386, 0.6758, 0.6152], ["O", 0.2301, 0.8417, 0.8492], ["O", 0.5901, 0.4966, 0.8893], ["O", 0.3804, 0.8701, 0.9073], ["O", 0.5904, 0.3755, 0.678], ["O", 0.276, 0.6185, 0.8011], ["O", 0.3266, 0.0583, 0.7245], ["O", 0.3307, 0.1512, 0.6156], ["Hf", 0.585, 0.684, 0.6433], ["N", 0.3424, 0.1919, 0.9611], ["O", 0.7852, 0.0975, 0.8117], ["O", 0.6621, 0.8302, 0.6146], ["Y", 0.0449, 0.8779, 0.8643], ["O", 0.8521, 0.9013, 0.8664], ["N", 0.8158, 0.6055, 0.7697], ["Y", 0.7674, 0.0462, 0.7658], ["O", 0.6884, 0.766, 0.824], ["O", 0.5143, 0.5519, 0.7913], ["N", 0.9144, 0.9578, 0.7803], ["Y", 0.6365, 0.7134, 0.8727], ["O", 0.2396, 0.6661, 0.6701], ["O", 0.9351, 0.7045, 0.8345], ["Y", 0.1082, 0.6884, 0.8099], ["Y", 0.1935, 0.1016, 0.7927], ["O", 0.7677, 0.7294, 0.6639], ["Y", 0.0022, 0.1508, 0.6452], ["Y", 0.1632, 0.4621, 0.7627], ["Hf", 0.8664, 0.9745, 0.8239], ["Hf", 0.6555, 0.9941, 0.6893], ["O", 0.4203, 0.2235, 0.7994], ["O", 0.973, 0.477, 0.965], ["O", 0.26, 0.3029, 0.766], ["O", 0.5287, 0.8971, 0.7852], ["O", 0.1591, 0.3999, 0.7162], ["O", 0.8268, 0.6547, 0.6128], ["O", 0.7462, 0.2174, 0.684], ["Y", 0.4942, 0.8046, 0.9414], ["O", 0.5504, 0.2106, 0.9152], ["O", 0.9087, 0.2614, 0.749], ["Y", 0.7469, 0.577, 0.6994], ["O", 0.5121, 0.51, 0.6151], ["O", 0.1683, 0.8263, 0.9639], ["O", 0.0206, 0.4993, 0.6158], ["Y", 0.9981, 0.6445, 0.9353], ["O", 0.6798, 0.8412, 0.9669], ["Hf", 0.9652, 0.7756, 0.6417], ["Y", 0.0967, 0.6819, 0.7013], ["O", 0.0229, 0.361, 0.664], ["N", 0.2668, 0.6834, 0.7345], ["N", 0.1579, 0.8706, 0.7786], ["Y", 0.8517, 0.8628, 0.9368], ["O", 0.0806, 0.0557, 0.8329], ["Y", 0.8174, 0.3685, 0.6454], ["O", 0.9952, 0.4824, 0.7865], ["O", 0.3776, 0.5118, 0.6599], ["O", 0.6107, 0.9983, 0.7292], ["Y", 0.5933, 0.1861, 0.8107], ["O", 0.5009, 0.9975, 0.9639], ["O", 0.1394, 0.8795, 0.6711], ["N", 0.8963, 0.4718, 0.7164], ["O", 0.8455, 0.1811, 0.6175], ["O", 0.8455, 0.6785, 0.9631], ["Y", 0.6656, 0.349, 0.8777], ["O", 0.8524, 0.4465, 0.9079], ["O", 0.4826, 0.0126, 0.6793], ["O", 0.4694, 0.7595, 0.8499], ["Hf", 0.9501, 0.3017, 0.7058], ["O", 0.4978, 0.991, 0.615], ["Y", 0.5109, 0.3807, 0.9373], ["Hf", 0.4845, 0.7189, 0.8066], ["O", 0.5189, 0.5068, 0.7273], ["O", 0.9696, 0.8048, 0.7188], ["Hf", 0.9599, 0.8103, 0.761], ["Y", 0.3711, 0.5915, 0.7044], ["Y", 0.3354, 0.8859, 0.6451], ["O", 0.316, 0.6521, 0.9652], ["O", 0.987, 0.9725, 0.6176], ["Hf", 0.4759, 0.3895, 0.7638], ["O", 0.6562, 0.3329, 0.6156], ["O", 0.5028, 0.5264, 0.9659], ["O", 0.0023, 0.0071, 0.9654], ["O", 0.8886, 0.0818, 0.6911], ["Hf", 0.1957, 0.5125, 0.6407], ["Y", 0.4083, 0.3176, 0.6459], ["Y", 0.3339, 0.0135, 0.9381], ["O", 0.1739, 0.3339, 0.6164], ["Hf", 0.4152, 0.8991, 0.8664], ["O", 0.8363, 0.1592, 0.9651], ["Y", 0.7299, 0.5843, 0.8124], ["Y", 0.5529, 0.2041, 0.7091], ["N", 0.6146, 0.2885, 0.757], ["O", 0.0189, 0.8303, 0.9103], ["O", 0.6636, 0.3561, 0.9664], ["O", 0.1428, 0.8161, 0.6153], ["O", 0.5403, 0.1008, 0.8548], ["O", 0.9197, 0.5979, 0.6651]]}, "definitions": "The barrier for holes is the channel's valence edge less the insulator's, and that for electrons is the insulator's conduction edge less the channel's. By our own rule, the glass's valence edge passes over one filled level for every 20 anions, which in oxides usually puts it 0.2 to 0.7 eV under the highest, and with nitrogen can put it further. Its conduction edge passes over up to as many empty levels that are spread over fewer than ten atoms.", "run_times": ["r²SCAN and HSE06 on the channel's crystal (8 atoms): 8 s on 16 vCPUs (Intel Xeon).", "melt, quench and vibrations of the glass with PET-MAD, 6 runs (103 atoms): 1,022 to 2,383 s each on 4 vCPUs (AMD EPYC, Intel Xeon).", "r²SCAN relaxation of the glass in the DFT code, 6 runs (103 atoms): 270 to 509 s each on 16 vCPUs (AMD EPYC, Intel Xeon).", "levels of the glass in the DFT code, once with HSE06 and twice with dielectric-dependent PBE0, 6 runs (103 atoms): 287 to 366 s each on 16 vCPUs (AMD EPYC).", "melt and quench of the insulator on the channel with PET-MAD, 10 runs (272 atoms): 714 to 2,335 s each on 16 vCPUs (AMD EPYC, Intel Xeon).", "r²SCAN relaxation of the stack in the DFT code, 10 runs (368 atoms): 187 to 953 s each on 16 vCPUs (AMD EPYC, Intel Xeon)."]}